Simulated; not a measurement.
{"formula": "Ca4Ga3", "space_group": "R-3m", "property": "plasma frequency and Fermi velocity", "method": {"name": "r²SCAN", "program": "The DFT code and BoltzTraP2 26.3.1", "known_error": "In our tests on 28 metals, its plasma frequencies missed the measured ones by 13% in the median and were mostly too high, most of all in the magnets Fe and FeSn, at 1.7 and 2.6 times the measured."}, "notes": ["BoltzTraP2 interpolated the bands from 826 irreducible k-points. The sums over the Fermi surface are at 300 K, without spin–orbit coupling. The plasma frequency is Drude's, unscreened. All electrons are taken to have one mean free path λ, which isn't calculated. Correlations that make electrons heavier are left out."], "values": {"plasma_frequency_eV": 2.87, "rms_fermi_velocity_1e5_m_per_s": 4.49, "resistivity_times_mean_free_path_1e-16_ohm_m2": 27.9, "lowest_plasma_frequency_eV": 2.53, "highest_plasma_frequency_eV": 3.02, "resistivity_times_mean_free_path_along_best_axis_1e-16_ohm_m2": 24.9, "resistivity_times_mean_free_path_along_worst_axis_1e-16_ohm_m2": 36.6}, "structure": {"cell": {"a": 5.145, "c": 25.381}, "sites": [["Ca", "6c", 0, 0, 0.1246], ["Ca", "6c", 0, 0, 0.375], ["Ga", "3a", 0, 0, 0], ["Ga", "6c", 0, 0, 0.2516]], "relaxed_in": "r²SCAN", "starting_structure": "a calculated one from the Alexandria database"}, "ground_state": {"method": "r²SCAN", "program": "dft", "energy_above_hull_meV_per_atom": 89, "magnetic_order": "none"}, "notes_on_the_results": {"notes": ["The plasma frequency is 3.02 eV in the ab plane and 2.53 along c, with a root mean square of 2.87. On their own k-mesh, these sums have 0.43 states per eV and atom at the Fermi level.", "The resistivity times λ is 24.9 × 10⁻¹⁶ Ω m² in the ab plane and 36.6 along c, with a harmonic mean of 27.9."]}, "run_times": {"this_property": ["r²SCAN single point with band energies, 2 runs (7 atoms, 256 k-points): 14 s (bands at 50 k-points) and 22 s (bands at 132 k-points) on 4 vCPUs (Intel Xeon).", "r²SCAN single point with band energies, 5 runs (7 atoms, 256 k-points): from 9 s (bands at 290 k-points) to 14 s (bands at 826 k-points) on 16 vCPUs, summing to 55 s.", "BoltzTraP2, band interpolation and Boltzmann transport, 4 runs (7 atoms, 4 bands): from 3 s (50 irreducible k-points) to 5 s (290 irreducible k-points) on 4 vCPUs (AMD EPYC), summing to 14 s.", "Together these used 18 vCPU-minutes."]}}